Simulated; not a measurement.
{"formula": "Na3LiZnRuO6", "space_group": "C2", "property": "altermagnetism and spin splitting", "method": {"name": "r²SCAN", "program": "dft", "known_error": "Its classing of a given order agreed with a second analysis for all 137 antiferromagnets in our tests, so it is as sure as the calculated order and structure."}, "notes": ["These values belong to the calculated collinear order, which may well not be the real one, and another order would have others.", "The remaining notes are on the crystal's structure and ground state.", "r²SCAN can choose the wrong magnetic order, or give one to a crystal that really has none."], "caution": "The crystal's structure or ground state is in some doubt; see the notes after the results.", "structure": {"cell": {"a": 5.275, "b": 9.106, "c": 5.548, "beta": 108.88}, "sites": [["Na", "2a", 0, 0, 0], ["Na", "2a", 0, 0.319, 0], ["Na", "2a", 0, 0.6682, 0], ["Li", "2b", 0, 0.1642, 0.5], ["Zn", "2b", 0, 0.8247, 0.5], ["Ru", "2b", 0, 0.4931, 0.5], ["O", "4c", 0.2164, 0.6525, 0.7064], ["O", "4c", 0.2262, 0.3438, 0.7102], ["O", "4c", 0.238, 0.4908, 0.3009]], "relaxed_in": "r²SCAN", "starting_structure": "a calculated one from the Open Quantum Materials Database"}, "values": {"is_altermagnet": false, "largest_spin_moment_within_a_sphere_μB": 1.16}, "ground_state": {"method": "r²SCAN", "program": "dft", "energy_above_hull_meV_per_atom": 21, "magnetic_order": "antiferromagnetic"}, "notes_on_the_results": {"notes": ["In the calculated order, spins are opposed in 2/3 of the Ru–Ru pairs at 5.27 Å and in all at 5.55 Å. The real crystal's pattern can be another.", "It isn't an altermagnet, since a translation takes one spin's atoms to the other's, which makes the two spins' bands the same at every k-point. None of the orders that were searched is one.", "The remaining notes are on the crystal's structure and ground state.", "Without a U, the gap in r²SCAN of a compound with moments on an open d shell can be several times too narrow.", "The ground state leaves out spin–orbit coupling, which is strong on Ru, and can change or remove the moments, and with them the order and any gap."]}}